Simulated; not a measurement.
{"title": "A matched pair for the selective deposition of HfO₂: HfCl₄, with Hthd as the inhibitor, on W(110) and on Si₃N₄", "precursor": "HfCl₄ [hafnium tetrachloride]", "inhibitor": "Hthd [2,2,6,6-tetramethyl-3,5-heptanedione (enol)]", "co-reactant": "H₂O [water]", "series": ["Selective deposition: each precursor, after Hthd [2,2,6,6-tetramethyl-3,5-heptanedione (enol)], on two surfaces. The first is bare W(110), and the second is amorphous Si₃N₄ with 4.3 NH₂ and 4.3 NH per nm²", "Selective deposition: HfCl₄ [hafnium tetrachloride], after each inhibitor, on two surfaces. The first is bare W(110), and the second is amorphous Si₃N₄ with 4.3 NH₂ and 4.3 NH per nm²"], "method": "Plane-wave PAW DFT, on periodic slabs. Learned potentials quenched any glass and proposed the poses and paths, and r²SCAN+rVV10 refined the lowest, so it gives the structures, bond lengths and charges. The other functionals' energies are single points on those structures, with hybrids only where the slab has a gap. A lower pose or path may exist, and only a few sorts of first reaction were searched. On a layer those were up to three sorts at what is left of the surface, and one attack on the inhibitor.", "known_errors": "Such calculations failed our test of whether they predict a measured selectivity. A kinetic rule, which we fixed beforehand, turned their energies into a call of growth on one surface, on the other, or with no selectivity. It was right for 22 of 50 published cases (44%), where always saying “no selectivity” is right for 25. Of the 25 selective cases it got 6 and had 3 backwards, and it called 9 of the other 25 selective. Where all the functionals agreed it was right for 19 of 38. On 24 further cases it got 11, as does that same guess. This tests the slabs, the energies and that rule together, and says nothing of any one energy's accuracy. The simpler comparisons of rates that are given here weren't tested themselves, and neither they nor the methods' agreement should be read as a forecast of whether or where a film grows. Each surface is one small, ideal patch, which is taken to stay as it is. A rate is that of the most reactive site that was found, however scarce, so a face with few such sites can seem as reactive as one with many. Steps, grain boundaries, dirt, later reactions, the precursor's decomposition in the gas and the growth of nuclei are left out, so a ratio of first steps' rates isn't a film's selectivity. This method's transition states missed our check against measurements: r²SCAN+rVV10 put 18 of 19, mostly of small molecules on silicon and metals, lower against the gas than experiments do, and was off by 0.38 eV on average (76% of their mean size, or 3.7 decades in a rate at 250 °C), and rev-vdW-DF2 by 0.30 eV (59%). A second check judged r²SCAN+rVV10's mean errors by pass marks that we fixed beforehand. Its measurements are mostly of small molecules, and its desorptions mostly of weakly bound ones, near 200 K. The 55 free-energy barriers to desorption from metals were 22% off, mostly too high, which passes, but is no better than guessing one value for all (rev-vdW-DF2 was 30% off, mostly too low, and misses). Without Au and Ag r²SCAN+rVV10's error is 32%, which would miss. The 31 on bare oxides and graphite were 18% off, which passes (rev-vdW-DF2 was 29% off, and misses). The 20 prefactors of desorption were 1.5 decades off, mostly too high, which only just passes, but is no better than guessing one value for all. The 16 free-energy barriers to a first reaction on metals were 26% off, mostly too low, which misses (rev-vdW-DF2 was 26% off, mostly too low, and misses). The 14 free-energy barriers to a layer's decomposition on metals were 51% off, mostly too high, which misses, and is no better than guessing one value for all (rev-vdW-DF2 was 50% off, and misses). The worst was four times too high, in a perfect layer that left its fragments no free site, and 3 more layers gave no value. The 10 chances that a precursor reacts at a collision were 4.2 decades off, too high in 8, which misses, and is no better than guessing one value for all (rev-vdW-DF2 was 4.0 decades off, too high in 8, and misses). About half of those references are our estimates from the dose that saturates a face, whereas the calculation is for its best site. The 12 chances that H₂ or CH₄ reacts at a collision with a metal were 1.6 decades off, too high in 12, which passes (rev-vdW-DF2 was 1.0 decades off, too high in 10, and passes). The 43 full layers' densities were 27% off, which misses. On metals the outcome was right for 42 of 43 molecules that react on heating, and 18 of 27 that leave whole, which misses. Another 5 of its slowest cases hadn't ended. No rate was checked for a precursor of Mo, Ru or Hf, on a native oxide, or for any precursor on a layer. The Si₃N₄ slab isn't in its lowest form. The values here count from the slab as it was prepared, unless they say otherwise.", "definitions": "Energies are electronic ones, in eV, with no zero-point term. A binding energy, a top and a reaction energy count from the surface and the molecule apart, and are negative where they lie lower. A reaction's top is its highest saddle, or what stands in for one, and its products may lie higher still. Its barrier is that top above the whole molecule's bound state, as it's given. No barrier was searched between that state and the gas or a path's start, so the desorption barrier is taken as the binding's size. A reaction's values are those of the site where its path was followed, and its product may lie lower at another. A table of the fastest reaction's rates takes each method's own fastest at each temperature. But on a layer each reaction's way in from the gas was followed too, and gives the top where it's the harder step. A layer's loss counts from the intact layer, with any co-reactant apart. It's that of one of the better-held molecules, so a weaker one may go sooner, and the last ones later. A method that has no value for it is given r²SCAN+rVV10's in the fates. Those and the uptakes are a freshly dosed layer's, before any co-reactant. A star marks what is bound to the surface, and ·H a molecule or ligand that has taken up a hydrogen.", "rates": {"about": "Rates are by transition-state theory, from each named method's energies on r²SCAN+rVV10's structures, with a value for each temperature. The spread is the range of the methods' logarithms. rev-vdW-DF2 and optB88-vdW are close kin, so their agreement shows little. Gases are ideal, with their translation, rigid rotation, symmetry number and spin. Calculated vibrations are r²SCAN+rVV10's harmonic ones, of the whole molecule and of the surface's light atoms that it engages. A small imaginary one counts as real, and any under 50 cm⁻¹ is raised to that. Vibrations from the clean face are r²SCAN+rVV10's harmonic ones for the same sort of state without the inhibitor, so they leave out any entropy that crowding takes. Estimated vibrations come from a rule of ours, which turns a gas's rigid motions into soft vibrations and is fitted to calculated ones, so their prefactors are only typical ones. On 919 calculated states, most of them outside that fit, it misses the free energy's thermal part by 12% on average (about 13-fold in a rate at 280 °C), and by far more with bulky ligands, so it's shifted to match a like calculated state where there is one. Every site is taken to cover 0.2 nm², to match the calculated one, to ignore its neighbours and to trap each molecule that strikes it while it's empty. Desorption follows from that by detailed balance. “At once” marks a constant over kT/h, about 10¹³ s⁻¹, where this theory fails and no spread is given. A reaction's rate is how fast an unreacted site is converted for good, if that were its only reaction. A product can fall back until its by-product leaves, or until a further step uses it up, which is assumed to take a second. Only the time that a site spends unreacted is counted, so a rate can exceed that step's. A layer's group that leaves as a molecule counts as lost only once it's in the gas. An H atom that splits off an arriving molecule on a metal is assumed not to return. The rate includes the wait for a molecule, so it can't exceed the collisions, and methods that all reach that limit may still differ on the barrier. Tunnelling, other conformers and a weakly bound molecule's free gliding are left out, so the spread isn't the whole error. These are single steps on an ideal face, and not rates of growth.", "celsius": [150, 250, 350], "pressures_Pa": {"inhibitor": 100, "co-reactant": 100}}, "surfaces": {"W(110)": {"is": "bare W(110)", "work_function_eV": {"r²SCAN+rVV10": 4.99}}, "Si₃N₄": {"is": "amorphous Si₃N₄ with 4.3 NH₂ and 4.3 NH per nm²", "note": "This is one patch of 1.2 nm² of one glass, whose sites differ from each other and from other patches'. Its top has tetrahedra that share an edge, which may be unusually reactive.", "slab's_band_edges_from_the_vacuum_eV": {"r²SCAN+rVV10": {"highest_filled": -4.53, "lowest_empty": -0.76}, "HSE06-D3(BJ)": {"highest_filled": -5.15, "lowest_empty": -0.75}}}}, "precursor_on_the_clean_surfaces": {"W(110)": {"cell": "1.13 nm², 64 atoms before the gas, 3×3 k-points and 510 eV", "whole_molecule": {"held_by": "4 bonds between its Hf and the face's W and 3 bonds between its Cl and the face's W", "shortest_distances_Å": {"its Hf to the face's W": 2.76, "its Cl to the face's W": 2.51}, "its_most_stretched_bond": "Hf–Cl, by 10%", "bader_charge_of_the_bound_molecule_e": -0.65, "binding_energy_eV": {"r²SCAN+rVV10": -3.09, "rev-vdW-DF2": -2.74, "optB88-vdW": -2.7, "spread": "0.39 eV (13%)"}, "vibrations": "calculated", "desorption": {"log10_prefactor_per_second_at_250_C": 17.4, "log10_rate_constant_per_second": {"r²SCAN+rVV10": [-18.1, -11.3, -6.7], "rev-vdW-DF2": [-14.0, -8.0, -3.9], "optB88-vdW": [-13.5, -7.6, -3.6], "spread": [4.6, 3.1]}}}, "fastest_reaction_by_r²SCAN+rVV10_at_250_C": {"equation": "HfCl₄ → HfCl₃* + Cl*", "doubts": ["Some of these results are doubtful; see the notes after them."], "sort": "scission of its Hf–Cl bond", "lengths_at_its_top_Å": {"Hf–Cl, parting": 3.27}, "bader_charge_of_the_gas's_atoms_at_its_end_e": -1.16, "reaction_energy_eV": {"rev-vdW-DF2": -2.66, "optB88-vdW": -2.48}, "vibrations": "calculated", "log10_prefactor_per_second_at_250_C": 12.2, "notes_on_the_results": {"doubts": ["By r²SCAN+rVV10 at 250 °C its product mostly falls back, so its rate rests on the assumed further step, and would be higher if that is quicker, as when its parts move apart on the metal or one of them desorbs."]}}}, "Si₃N₄": {"cell": "1.16 nm², 105 atoms before the gas, 1×1 k-points and 510 eV", "whole_molecule": {"held_by": "2 bonds between its Hf and the face's N and 1 hydrogen bond between its Cl and the face's H", "shortest_distances_Å": {"its Hf to the face's N": 2.32, "its Cl to the face's H": 2.37}, "its_most_stretched_bond": "Hf–Cl, by 7%", "bader_charge_of_the_bound_molecule_e": -0.2, "binding_energy_eV": {"r²SCAN+rVV10": -2.08, "rev-vdW-DF2": -1.84, "optB88-vdW": -2.03, "HSE06-D3(BJ)": -2.35, "ωB97M-V": -2.29, "spread": "0.51 eV (25%)"}, "vibrations": "calculated", "desorption": {"log10_prefactor_per_second_at_250_C": 17.7, "log10_rate_constant_per_second": {"r²SCAN+rVV10": [-5.6, -1.1, 1.9], "rev-vdW-DF2": [-2.8, 1.1, 3.8], "optB88-vdW": [-5.0, -0.7, 2.3], "HSE06-D3(BJ)": [-8.9, -3.8, -0.3], "ωB97M-V": [-8.2, -3.2, 0.1], "spread": [6.1, 4.9]}}}, "fastest_reaction_by_r²SCAN+rVV10_at_250_C": {"equation": "N–H* + HfCl₄ → N–HfCl₃* + HCl", "sort": "exchange of its Cl with the face's N–H", "lengths_at_its_top_Å": {"N–H, parting": 1.52, "Hf–Cl, parting": 4.18, "Hf–N, forming": 2.13}, "reaction_energy_with_the_by_product_in_the_gas_eV": {"r²SCAN+rVV10": -0.81, "rev-vdW-DF2": -0.64, "optB88-vdW": -0.76, "HSE06-D3(BJ)": -1.02, "ωB97M-V": -0.99, "spread": "0.38 eV (47%)"}, "desorption_barrier_of_the_by_product_eV": {"r²SCAN+rVV10": 0.48, "rev-vdW-DF2": 0.44, "optB88-vdW": 0.48, "HSE06-D3(BJ)": 0.49, "ωB97M-V": 0.37, "spread": "0.12 eV (25%)"}, "vibrations": "calculated", "log10_prefactor_per_second_at_250_C": 12.0}}}, "inhibitor_on_the_clean_surfaces": {"W(110)": {"cell": "1.48 nm², 84 atoms before the gas, 3×3 k-points and 540 eV", "whole_molecule": {"held_by": "2 bonds between its O and the face's W and 5 bonds between its C and the face's W", "shortest_distances_Å": {"its O to the face's W": 2.0, "its C to the face's W": 2.2}, "its_most_stretched_bond": "C–O, by 18%", "bader_charge_of_the_bound_molecule_e": -1.43, "binding_energy_eV": {"r²SCAN+rVV10": -3.15, "rev-vdW-DF2": -2.68, "optB88-vdW": -2.64, "spread": "0.51 eV (16%)"}, "vibrations": "calculated", "desorption": {"log10_prefactor_per_second_at_250_C": 20.6, "log10_rate_constant_per_second": {"r²SCAN+rVV10": [-17.7, -10.4, -5.4], "rev-vdW-DF2": [-12.2, -5.9, -1.7], "optB88-vdW": [-11.6, -5.4, -1.3], "spread": [6.1, 5.0]}}}, "fastest_reaction_by_r²SCAN+rVV10_at_250_C": {"equation": "Hthd → C₁₁H₁₉O₂* + H*, in which further bonds part too", "sort": "scission of one of its C–H bonds", "lengths_at_its_top_Å": {"C–H, parting": 1.53}, "bader_charge_of_the_gas's_atoms_at_its_end_e": -2.15, "reaction_energy_eV": {"r²SCAN+rVV10": -3.73, "rev-vdW-DF2": -3.18, "optB88-vdW": -3.09, "spread": "0.64 eV (17%)"}, "vibrations": "calculated", "log10_prefactor_per_second_at_250_C": 12.9, "notes_on_the_results": {"doubts": ["Bonds other than its own changed too, and the energies include that."]}}, "other_reactions": [{"equation": "Hthd → thd* + H*, by O–H scission", "doubts": ["Some of these results are doubtful; see the notes after them."], "r²SCAN+rVV10": {"reaction_energy_eV": -4.64}, "notes_on_the_results": {"doubts": ["Its reaction energy is that of a lower form of the product, to which no way was calculated."]}}]}, "Si₃N₄": {"cell": "2.33 nm², 210 atoms before the gas, 1×1 k-points and 540 eV", "whole_molecule": {"held_by": "1 hydrogen bond between its O and the face's H", "shortest_distances_Å": {"its O to the face's H": 2.29}, "bader_charge_of_the_bound_molecule_e": 0.0, "binding_energy_eV": {"r²SCAN+rVV10": -0.86, "rev-vdW-DF2": -0.73, "optB88-vdW": -1.03, "HSE06-D3(BJ)": -0.88, "ωB97M-V": -0.98, "spread": "0.30 eV (35%)"}, "vibrations": "calculated", "desorption": {"log10_prefactor_per_second_at_250_C": 18.0, "log10_rate_constant_per_second": {"r²SCAN+rVV10": [9.2, 10.9, 12.0], "rev-vdW-DF2": [10.8, 12.2, 13.1], "optB88-vdW": [7.2, 9.2, 10.6], "HSE06-D3(BJ)": [8.9, 10.7, 11.8], "ωB97M-V": [7.7, 9.7, 11.0], "spread": [3.6, 3.0, 2.5]}}}, "fastest_reaction_by_r²SCAN+rVV10_at_250_C": {"equation": "NH₂* + Hthd → thd* + NH₃", "doubts": ["Some of these results are doubtful; see the notes after them."], "sort": "condensation of its O–H with the face's N–H group", "lengths_at_its_top_Å": {"O–H, parting": 3.07, "H–N, forming": 1.05, "Si–O, forming": 2.1}, "reaction_energy_with_the_by_product_in_the_gas_eV": {"r²SCAN+rVV10": -0.44, "rev-vdW-DF2": -0.34, "optB88-vdW": -0.61, "HSE06-D3(BJ)": -0.54, "ωB97M-V": -0.63, "spread": "0.29 eV (66%)"}, "vibrations": "calculated", "log10_prefactor_per_second_at_250_C": 11.7, "notes_on_the_results": {"doubts": ["Its saddle is that of one stage of the reaction, and wasn't joined to the reactants and the product, so a higher one may lie on the way."]}}, "other_reactions": [{"equation": "Hthd → thd* + H*, by O–H scission, opening one of the face's Si–N bonds", "r²SCAN+rVV10": {"reaction_energy_eV": -0.59}, "notes_on_the_results": {"doubts": ["At 250 °C its product mostly falls back."]}}]}}, "inhibitor_layers": {"W(110)": {"form": "a layer of C₁₁H₁₉O₂ from Hthd, held by C–W and O–W bonds (Hthd → C₁₁H₁₉O₂* + ½ H₂)", "molecules_in_the_cell": 2, "molecules_per_nm2": 1.3, "height_Å": 5.3, "bonds_to_the_face": {"C–W": {"for_each_molecule": 4.0, "mean_Å": 2.31}, "O–W": {"for_each_molecule": 4.0, "mean_Å": 2.14}}, "share_of_the_face_hidden_from_above": 0.74, "widest_opening_from_above_Å": 3.0, "widest_opening_with_one_missing_Å": 7.1, "energy_of_adding_the_first_eV": {"r²SCAN+rVV10": -3.69, "rev-vdW-DF2": -3.2, "optB88-vdW": -3.24, "spread": "0.49 eV (13%)"}, "loss_by_H₂O": {"equation": "C₁₁H₁₉O₂* + H₂O → Hthd + OH*", "doubts": ["Some of these results are doubtful; see the notes after them."], "note": "In r²SCAN+rVV10 its top is crossed far faster than this, and the rate is set by the escape of what leaves.", "reaction_energy_with_the_by_product_adsorbed_eV": {"r²SCAN+rVV10": -0.15, "rev-vdW-DF2": -0.07, "optB88-vdW": -0.1, "spread": "0.08 eV (53%)"}, "reaction_energy_with_the_by_product_in_the_gas_eV": {"r²SCAN+rVV10": 2.76, "rev-vdW-DF2": 2.33, "optB88-vdW": 2.39, "spread": "0.43 eV (16%)"}, "the_same_with_the_product_settled_to_a_lower_form_which_the_rates_do_not_use_eV": {"r²SCAN+rVV10": 2.34, "rev-vdW-DF2": 2.01, "optB88-vdW": 2.12, "spread": "0.33 eV (14%)"}, "vibrations": "calculated", "notes_on_the_results": {"doubts": ["A stretch of its way has no located saddle, and a higher one may lie there."]}}}, "Si₃N₄": {"form": "a layer of C₁₁H₁₉O₂ from Hthd, held by O–Si bonds, in place of some of the face's NH₂ (Hthd + NH₂* → C₁₁H₁₉O₂* + NH₃)", "molecules_in_the_cell": 2, "molecules_per_nm2": 1.7, "height_Å": 5.0, "bonds_to_the_face": {"O–Si": {"for_each_molecule": 1.0, "mean_Å": 1.68}}, "hydrogen_bonds": {"the face's N–H to its O": {"for_each_molecule": 2.0, "mean_Å": 2.08}}, "share_of_the_face_hidden_from_above": 0.9, "widest_opening_from_above_Å": 1.4, "widest_opening_with_one_missing_Å": 5.1, "face's_protons_left_in_the_cell": {"N–H": 11}, "energy_of_adding_the_first_eV": {"r²SCAN+rVV10": -0.5, "rev-vdW-DF2": -0.41, "optB88-vdW": -0.69, "HSE06-D3(BJ)": -0.6, "ωB97M-V": -0.7, "spread": "0.29 eV (58%)"}, "loss_by_heat": {"equation": "C₁₁H₁₉O₂* + H* → Hthd", "doubts": ["Some of these results are doubtful; see the notes after them."], "reaction_energy_with_the_by_product_in_the_gas_eV": {"r²SCAN+rVV10": 3.96, "rev-vdW-DF2": 3.6, "optB88-vdW": 4.15, "HSE06-D3(BJ)": 4.0, "ωB97M-V": 4.27, "spread": "0.67 eV (17%)"}, "vibrations": "calculated", "log10_rate_per_molecule_per_second": {"r²SCAN+rVV10": [-26.9, -18.2, -12.3], "rev-vdW-DF2": [-22.7, -14.8, -9.4], "optB88-vdW": [-29.2, -13.8], "HSE06-D3(BJ)": [-27.4, -18.5, -12.6], "ωB97M-V": [-30.6, -21.2, -14.8]}, "notes_on_the_results": {"doubts": ["Its energy rises all the way to its products, with no transition state.", "On its path the molecule comes near its periodic image, so the values include that contact."]}}, "loss_by_H₂O": {"equation": "C₁₁H₁₉O₂* + H₂O → Hthd + OH*", "doubts": ["Some of these results are doubtful; see the notes after them."], "reaction_energy_with_the_by_product_in_the_gas_eV": {"r²SCAN+rVV10": 0.04, "rev-vdW-DF2": 0.02, "optB88-vdW": 0.46, "HSE06-D3(BJ)": 0.18, "ωB97M-V": 0.35, "spread": "0.44 eV"}, "vibrations": "calculated", "notes_on_the_results": {"doubts": ["On its path the molecule comes near its periodic image, so the values include that contact."]}}, "notes_on_the_results": {"doubts": ["By r²SCAN+rVV10 this form wouldn't be taken up in 100 s at 100 Pa and then stay for a second, between 100 and 300 °C, so the layer may not form."]}}}, "precursor_on_a_full_layer": {"W(110)": {"cell": "1.48 nm², with 148 atoms in the slab and its layer, 2×2 k-points and a cutoff of 540 eV", "doubts": ["Some of these results are doubtful; see the notes after them."], "whole_molecule": {"held_by": "no bond or hydrogen bond, going by distances", "shortest_distances_Å": {"its Hf to an inhibitor's H": 3.25}, "height_of_its_Hf_above_the_undisturbed_layer's_highest_heavy_atom_Å": 1.5, "bader_charge_of_the_bound_molecule_e": -0.03, "binding_energy_eV": {"r²SCAN+rVV10": -0.55, "rev-vdW-DF2": -0.46, "optB88-vdW": -0.67, "spread": "0.21 eV (38%)"}, "vibrations": "estimated", "desorption": {"log10_prefactor_per_second_at_250_C": 16.5, "log10_rate_constant_per_second": {"r²SCAN+rVV10": [11.2, 12.2, 12.9], "rev-vdW-DF2": [12.3, "at once", "at once"], "optB88-vdW": [9.8, 11.1, 12.0], "spread": [2.5, null, null]}}}, "notes_on_the_results": {"doubts": ["The whole precursor also has a lower state between the inhibitors. In r²SCAN+rVV10 it lies at -1.77 eV from the gas, and a held structure on that way in at +0.14. The rates don't wait in it, and so may be too high where it's cool."]}}, "Si₃N₄": {"note": "These take the layer as given, though r²SCAN+rVV10 doesn't show it to stay at 150 or 250 or 350 °C.", "cell": "1.16 nm², with 163 atoms in the slab and its layer, 1×1 k-points and a cutoff of 540 eV", "whole_molecule": {"held_by": "no bond or hydrogen bond, going by distances", "shortest_distances_Å": {"its Hf to an inhibitor's H": 3.31}, "height_of_its_Hf_above_the_undisturbed_layer's_highest_heavy_atom_Å": 1.8, "bader_charge_of_the_bound_molecule_e": 0.0, "binding_energy_eV": {"r²SCAN+rVV10": -0.42, "rev-vdW-DF2": -0.37, "optB88-vdW": -0.56, "HSE06-D3(BJ)": -0.49, "spread": "0.19 eV (45%)"}, "vibrations": "estimated", "desorption": {"log10_rate_constant_per_second": {"r²SCAN+rVV10": [12.9, "at once", "at once"], "rev-vdW-DF2": ["at once", "at once", "at once"], "optB88-vdW": [11.2, 12.2, 12.9], "HSE06-D3(BJ)": [11.9, 12.8, "at once"]}}}, "fastest_reaction_by_r²SCAN+rVV10_at_250_C": {"equation": "N–H* + HfCl₄ → N–HfCl₃* + HCl", "doubts": ["Its way in between the inhibitors wasn't followed all the way from the gas, and may have a higher point."], "sort": "exchange of its Cl with the face's N–H", "lengths_at_its_top_Å": {"N–H, parting": 1.94, "Hf–Cl, parting": 3.41, "Hf–N, forming": 2.06}, "reaction_energy_with_the_by_product_in_the_gas_eV": {"r²SCAN+rVV10": 1.1, "rev-vdW-DF2": 1.35, "optB88-vdW": 1.18, "HSE06-D3(BJ)": 1.08, "spread": "0.27 eV (25%)"}, "vibrations": "from the clean face and estimated", "log10_prefactor_per_second_at_250_C": 10.8, "notes_on_the_results": {"doubts": ["In the learned potential its products didn't keep the equation's bonds while they lay together on the surface, so only their energy apart is given."]}}}}, "precursor_on_a_layer_with_one_molecule_missing": {"W(110)": {"cell": "1.48 nm², with 116 atoms in the slab and its layer, 2×2 k-points and a cutoff of 540 eV", "not_searched": ["No further reaction was searched, since in the learned potential the precursor reacts freely with the face itself."], "whole_molecule": {"held_by": "bonding of its Hf to the face's W and bonding of its Cl to the face's W", "shortest_distances_Å": {"its Cl to the face's W": 2.52, "its Hf to the face's W": 2.75}, "height_of_its_Hf_above_the_undisturbed_layer's_highest_heavy_atom_Å": -2.0, "bader_charge_of_the_bound_molecule_e": -0.75, "binding_energy_eV": {"r²SCAN+rVV10": -3.28, "rev-vdW-DF2": -2.91, "optB88-vdW": -2.95, "spread": "0.37 eV (11%)"}, "vibrations": "estimated", "desorption": {"log10_prefactor_per_second_at_250_C": 18.3, "log10_rate_constant_per_second": {"r²SCAN+rVV10": [-12.7, -7.7], "rev-vdW-DF2": [-15.7, -9.2], "optB88-vdW": [-16.2, -9.6, -5.1]}}}, "fastest_reaction_by_r²SCAN+rVV10_at_250_C": {"equation": "HfCl₄ → HfCl₃* + Cl*", "doubts": ["Some of these results are doubtful; see the notes after them."], "sort": "scission of its Hf–Cl bond", "lengths_at_its_top_Å": {"Hf–Cl, parting": 3.1}, "reaction_energy_eV": {"r²SCAN+rVV10": -3.19, "rev-vdW-DF2": -2.79, "optB88-vdW": -2.79, "spread": "0.40 eV (13%)"}, "vibrations": "from the clean face and estimated", "log10_prefactor_per_second_at_250_C": 13.1, "notes_on_the_results": {"doubts": ["By r²SCAN+rVV10 at 250 °C its product mostly falls back, so its rate rests on the assumed further step, and would be higher if that is quicker, as when its parts move apart on the metal or one of them desorbs."]}}, "other_reactions": [{"equation": "HfCl₄ → its products* (Hf–Cl parted)", "doubts": ["Some of these results are doubtful; see the notes after them."], "r²SCAN+rVV10": {"reaction_energy_eV": -3.12}, "notes_on_the_results": {"doubts": ["No barrier was found.", "At 250 °C its product mostly falls back.", "That nothing hinders its way from the gas is the learned potential's finding alone."]}}]}, "Si₃N₄": {"note": "These take the layer as given, though r²SCAN+rVV10 doesn't show it to stay at 150 or 250 or 350 °C.", "cell": "1.16 nm², with 134 atoms in the slab and its layer, 1×1 k-points and a cutoff of 540 eV", "whole_molecule": {"held_by": "bonding of its Hf to the face's N and hydrogen bonding of its Cl to the face's H", "shortest_distances_Å": {"its Cl to the face's H": 2.51, "its Hf to the face's N": 2.34}, "height_of_its_Hf_above_the_undisturbed_layer's_highest_heavy_atom_Å": -3.0, "bader_charge_of_the_bound_molecule_e": -0.17, "binding_energy_eV": {"r²SCAN+rVV10": -1.95, "rev-vdW-DF2": -1.68, "optB88-vdW": -2.0, "HSE06-D3(BJ)": -2.22, "ωB97M-V": -2.26, "spread": "0.58 eV (30%)"}, "vibrations": "estimated", "desorption": {"log10_prefactor_per_second_at_250_C": 18.0, "log10_rate_constant_per_second": {"r²SCAN+rVV10": [-5.0, -0.6, 2.4], "rev-vdW-DF2": [-1.8, 2.0, 4.5], "optB88-vdW": [-5.6, -1.1, 2.0], "HSE06-D3(BJ)": [-8.2, -3.2, 0.2], "ωB97M-V": [-8.7, -3.6, -0.1], "spread": [6.9, 5.6, 4.6]}}}, "fastest_reaction_by_r²SCAN+rVV10_at_250_C": {"equation": "N–H* + HfCl₄ → N–HfCl₃* + HCl", "sort": "exchange of its Cl with the face's N–H", "lengths_at_its_top_Å": {"N–H, parting": 2.21, "Hf–Cl, parting": 3.88, "Hf–N, forming": 2.06}, "reaction_energy_with_the_by_product_in_the_gas_eV": {"r²SCAN+rVV10": -0.54, "rev-vdW-DF2": -0.43, "optB88-vdW": -0.64, "HSE06-D3(BJ)": -0.85, "ωB97M-V": -0.81, "spread": "0.42 eV (78%)"}, "desorption_barrier_of_the_by_product_eV": {"r²SCAN+rVV10": 0.43, "rev-vdW-DF2": 0.4, "optB88-vdW": 0.49, "HSE06-D3(BJ)": 0.45, "ωB97M-V": 0.41, "spread": "0.09 eV (21%)"}, "vibrations": "calculated and from the clean face and estimated", "log10_prefactor_per_second_at_250_C": 13.1, "notes_on_the_results": {"doubts": ["The search met a form of the layer that lies 0.19 eV below the one that it was given, and its energies count from that."]}}, "other_reactions": [{"equation": "[C₁₁H₁₉O₂]* + HfCl₄ → Cl* + [C₁₁H₁₉O₂]HfCl₃, where the inhibitor's group is in square brackets", "r²SCAN+rVV10": {"reaction_energy_with_the_by_product_in_the_gas_eV": -0.54}, "notes_on_the_results": {"doubts": ["The search met a form of the layer that lies 0.19 eV below the one that it was given, and its energies count from that."]}}], "notes_on_the_results": {"doubts": ["The search met a form of the layer that lies 0.19 eV below the one that it was given, and its energies count from that."]}}}, "comparison": {"about": "These are calculated steps on ideal slabs, and no forecast of whether or where a film grows, even where the methods agree. A rule that we built on such steps called 22 of 50 published cases of selective deposition rightly (44%), where always saying “no selectivity” gets 25. What follows comes from the same states as the rates above. The precursor's uptake is how often an empty site gains it for at least a second. Where the bound molecule stays that long, every collision is assumed to count, less any that a calculated saddle before that state turns back. Otherwise it's the collisions times the chance of its likeliest reaction that leaves its central atom there. It has a range where a product can fall back or carry that atom off, or where the whole molecule, if it ignored its neighbours, would fill most sites but leaves within a second, as the further step that uses that state up takes a second or no time. Where r²SCAN+rVV10 has a by-product leave within that second, its calculated exit is the further step, and gives no range. By our own criterion the inhibitor stays where a lone molecule takes the layer's form within 100 s at 100 Pa, and then can't return to the gas within a second. A form that loses an H to a metal, or an acidic one to a bare metallic nitride's N or a metal's adsorbed O (whose hop to the metal is assumed), stays instead unless it's over 0.2 eV uphill in free energy, with that H adsorbed or gone as H₂ at 0.1 Pa, and always where we lack the H's energy. The layer is then taken to be complete, unless heat removes one of its molecules, or takes one over the top of a scission on a metal (other than a β hydrogen's), within a second, which may only thin it, and the precursor then has no rate. Nor has it where a form that wouldn't last crosses such a top, or loses one of two fragments other than H, sooner than it returns to the gas. Otherwise, where no form stays the surface is taken to be clean, though a few molecules may still break there, and where only another form does, whose layer wasn't calculated, the precursor has no rate. A layer is full by our own cut-off on what a further molecule gains, and a missing molecule's site is as it was before the inhibitor came. Further bonds, cross-links and reactions of a molecule's leftover ligands are left out, and only a few sorts of loss were searched. A form that has given off a by-product is assumed not to return, though on a hydroxylated oxide it might, by taking a neighbouring OH's proton.", "the_inhibitor's_fate": {"W(110)": {"note": "These leave out its decomposition, which has no calculated rate.", "r²SCAN+rVV10": ["stays unless it decomposes", "stays unless it decomposes", "stays unless it decomposes"], "rev-vdW-DF2": ["stays unless it decomposes", "stays unless it decomposes", "stays unless it decomposes"], "optB88-vdW": ["stays unless it decomposes", "stays unless it decomposes", "stays unless it decomposes"]}, "Si₃N₄": {"r²SCAN+rVV10": ["reacts too slowly to stay", "reacts too slowly to stay", "reacts too slowly to stay"], "rev-vdW-DF2": ["reacts too slowly to stay", "reacts too slowly to stay", "reacts too slowly to stay"], "HSE06-D3(BJ)": ["reacts too slowly to stay", "reacts too slowly to stay", "reacts too slowly to stay"], "ωB97M-V": ["reacts too slowly to stay", "reacts too slowly to stay", "reacts too slowly to stay"]}}, "log10_of_the_precursor's_uptake_on_W(110)_over_that_on_Si₃N₄": {"without the inhibitor": {"r²SCAN+rVV10": [0.0, 0.0, 0.0], "rev-vdW-DF2": [0.0, 0.0, 0.0], "optB88-vdW": [0.0, 0.0, 0.0], "spread": [0.0, 0.0, 0.0]}}, "at_250_C": {"without the inhibitor": "By r²SCAN+rVV10, on W(110) the precursor binds by 3.1 eV and stays, and is assumed to be taken up at every collision, which is an upper limit, as any barrier on its way in is left out. On Si₃N₄ the precursor binds by 2.1 eV and stays, and is assumed to be taken up at every collision, which is an upper limit, as any barrier on its way in is left out. Its calculated uptake is within tenfold on the two by all 3 methods. It's over 1 s⁻¹ on both by all 3 methods."}}}